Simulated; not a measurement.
{"formula": "CdTe", "space_group": "F-43m", "property": "point defect", "of": {"defect": "Ru on Cd's site"}, "method": {"name": "r²SCAN+rVV10 supercell at one k-point, searched from several starting structures in PBEsol, corrected for its size, and set against HSE06's band edges, with the energies of the states that are stable or nearly so from a larger supercell of 128 atoms", "program": "VASP 6.6.1, with our DFT code for the band edges and the permittivity, and pydefect 0.10.1 for the correction", "known_error": "Twenty-nine levels of Ti to Cu, nearly all in tetrahedral semiconductors, were 0.2 eV from measured ones on average, but both in gaps of over 3.5 eV were 0.8 too high; formation energies were 0.5 eV off for Schottky and Frenkel pairs, nearly all in halides, and a like calculation of neutral oxygen vacancies was 0.8 eV off; those tests had no larger supercell and no 4d or 5d guest."}, "notes": ["Charges from +2 to −4 were calculated, in a supercell of 54 atoms whose images lie 13.8 Å apart. There, at one mean-value k-point, away from Γ, VASP relaxed 28 defect structures with PBEsol, and then, with r²SCAN+rVV10, the best at each charge that the defect held. A relaxation stops, often at its first step in the second functional, once it is predicted to gain under 4 meV more in the first or 8 meV in the second, and that gain is counted. One that runs out of steps may have up to 50 meV left. The size correction (after Kumagai and Oba) uses a static permittivity of 10.5.", "Each charge's spin was chosen at a k-point that splits degenerate levels, and in PBEsol unless another came close there, so a higher one may be the true one. An electron that might trap itself beside it wasn't sought. Only the nearest neighbours are listed, so longer bonds may be left out.", "The remaining notes are on the crystal's structure and ground state.", "Without spin–orbit coupling, a narrow gap in r²SCAN+rVV10 of a compound of Sb, Te, Hg or Tl can be too wide as well as too narrow.", "With spin–orbit coupling a gap in r²SCAN+rVV10 is usually too narrow, so it needn't be nearer the real one than the gap without."], "caution": "Some of these results are doubtful; see the notes after them.", "structure": {"cell": {"a": 6.52}, "sites": [["Cd", "4a", 0, 0, 0], ["Te", "4c", 0.25, 0.25, 0.25]], "relaxed_in": "r²SCAN+rVV10", "starting_structure": "a measured one from the Crystallography Open Database"}, "values": {"host_band_gap_eV": 1.57, "stable_charges": [2, 1, 0, -1], "transition_levels": [{"charges": "+2/+1", "above_valence_band_eV": 0.25, "below_conduction_band_eV": 1.32}, {"charges": "+1/0", "above_valence_band_eV": 0.7, "below_conduction_band_eV": 0.88}, {"charges": "0/-1", "above_valence_band_eV": 1.1, "below_conduction_band_eV": 0.47}], "formation_energy_with_fermi_level_at_valence_band_top_eV": {"+2": 1.69, "+1": 1.94, "0": 2.64, "-1": 3.74, "-2": 6.11}, "formation_energy_with_fermi_level_in_mid_gap_eV": 2.64, "growth_for_these_energies": {"favours_the_defect": "most", "chemical_potentials_from_elements_at_0_K_eV": {"Ru": 0.0, "Cd": -0.41}, "in_equilibrium_with": ["elemental Ru", "solid RuTe₂ from the Materials Project"]}, "unpaired_electrons": {"+2": 0, "+1": 1, "0": 2, "-1": 3}, "capture_of_a_carrier": {"charge_before": 1, "captures": "electron", "zero_phonon_line_eV": 0.88, "relaxation_energy_eV": 0.22, "mean_phonon_energy_meV": 14, "huang_rhys_factor": 15.2, "classical_barrier_to_nonradiative_capture_eV": 0.5, "emission_peak_if_radiative_eV": 0.66, "emission_width_at_300_K_eV": 0.25}}, "ground_state": {"method": "r²SCAN+rVV10", "program": "our DFT code", "energy_above_hull_meV_per_atom": 0, "magnetic_order": "none"}, "notes_on_the_results": {"notes": ["Aligned by the mean electrostatic potential, HSE06's valence-band top lies 0.22 eV below r²SCAN+rVV10's, and its conduction-band bottom 0.19 eV above r²SCAN+rVV10's, whose gap is 1.17 eV with the supercell's settings. These values leave out spin–orbit coupling, which narrows the ground state's gap by 0.26 eV. Unless it is said below, a deep level stays put while those edges move, so its depth changes by that edge's shift.", "With r²SCAN+rVV10, VASP also relaxed the states that are stable or nearly so in a larger supercell, of 128 atoms whose images lie 18.4 Å apart, and corrected them likewise. That changed their energies by −0.08 eV at +2, +0.02 eV at +1, +0.05 eV at 0 and −0.01 eV at −1. The results include those changes, while the structures, the relaxation that follows a capture and any other state's energy are the first cell's. Counting from the valence-band top, the first cell alone gave (+2/+1) at 0.15 eV; (+1/0) at 0.66 eV; (0/−1) at 1.17 eV.", "At a charge of 0, with two unpaired electrons and 86% of the atoms' spin on one Ru, it has 4 Te at 2.61 to 2.66 Å, where Cd had 4 Te at 2.82 Å. At a charge of −1, with three unpaired electrons and 88% of the atoms' spin on one Ru, it has 4 Te at 2.67 Å, where Cd had 4 Te at 2.82 Å. At a charge of +1, with one unpaired electron and 84% of the atoms' spin on one Ru, it has 4 Te at 2.60 Å, where Cd had 4 Te at 2.82 Å. At a charge of +2, it has 4 Te at 2.56 Å, where Cd had 4 Te at 2.82 Å.", "At a charge of +1 the defect can capture an electron from the conduction-band bottom, which frees 0.88 eV. The atoms then move, by 4.7 amu^½ Å in mass-weighted distance, and give 0.22 eV to phonons, so the emission peaks at 0.66 eV. Of that relaxation, 0.06 eV is the correction for the cell's size, mostly for the ions' polarisation beyond it. The motion and its forces are only those within the cell. By the forces that set off that motion, the phonons' mean energy is 14 meV, and so the Huang–Rhys factor is 15. That makes the band 0.13 eV wide at half its height in the cold, and 0.25 eV at 300 K. The two states' parabolas cross 0.50 eV up, which is the classical barrier to capture without light. Any error in HSE06's gap passes into these energies. Stiff modes rule the phonons' mean energy, so the Huang–Rhys factor is a lower bound. This isn't the light of a transition within Ru's own d or f shells, which wasn't calculated. In our tests in GaN, this method's emission peaks were 0.15 to 0.9 eV too low.", "Where Ru has a partly filled d or f shell, its levels are less sure, since r²SCAN misplaces such a shell. That near the valence-band top, and at so high a charge, (+2/+1) may not lie in the gap at all, given the error of the correction for the cell's size.", "With the Fermi level at the valence-band top, the formation energy is 9.04 eV at a charge of −3 and 12.31 eV at −4. By these runs those charges are never stable, and in a larger cell the defect may not keep them.", "The functionals r²SCAN+rVV10, HSE06 and DD-RSH-CAM agree that this defect can turn positive (a donor level) or negative (an acceptor level), and that it is stable at a charge of +2, +1, 0 and −1. A level counts here however deep it is, and needn't dope the crystal. Of the levels that can be compared, (0/−1) differs most: r²SCAN+rVV10, HSE06 and DD-RSH-CAM put it 70%, 66% and 51% of the way up their gaps, and differ by 19% of the gap. These results aren't independent: each hybrid starts from r²SCAN+rVV10's structures and spins and tries no other charge, and r²SCAN+rVV10 takes HSE06's band edges."]}, "run_times": {"this_property": ["Our DFT code, r²SCAN single point, 2 runs (2 atoms): 2 s (5×5×5 k-mesh) and 3 s (8×8×8 k-mesh) on 4 vCPUs (Intel Xeon 6975P-C).", "Our DFT code, r²SCAN single point with band energies, 3 runs (2 atoms): from 3 s (7×7×7 k-mesh, bands at 4 k-points) to 5 s (5×5×5 k-mesh, bands at 2 k-points) on 4 vCPUs, summing to 12 s.", "Our DFT code, HSE06 single point (2 atoms, 6×6×6 k-mesh): 4 s on 16 vCPUs (AMD EPYC).", "Our DFT code, r²SCAN DFPT Γ-point phonons, permittivity and Born charges with their ground state (2 atoms, 7×7×7 k-mesh, 10×10×10 k-mesh for the density and further k-points of its own for the field's response): 36 s on 4 vCPUs (AMD EPYC).", "pydefect, finite-size charge corrections, 34 runs: 2 to 3 s each on 4 vCPUs, summing to 71 s.", "Its runs, timed or not, include those on the perfect crystal, and any on an element, but not those behind its hull of competing phases."]}}